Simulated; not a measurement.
{"formula": "Li4PmHo3Te8", "space_group": "R-3m", "property": "refractive index and optical absorption", "method": {"name": "r²SCAN+rVV10 by independent particles, moved to HSE06's gap, without excitons, local fields, phonons or spin–orbit coupling", "program": "our DFT code", "known_error": "We have no test with 4f electrons held in the core, and in our tests on 54 other crystals with direct gaps over 1.2 eV, it missed the refractive index measured below the gap by 3% on average."}, "notes": ["If p, d or f levels of Te form a band edge, spin–orbit coupling mixes them, which can brighten a weak or forbidden transition, though not one that parity forbids. The 4f electrons of Pm and Ho are held in the core, so every transition from or to them is missing, and the real crystal can absorb light below these onsets.", "The onsets share the error of HSE06's gap. In our tests on six semiconductors with 4f electrons in the core, HSE06's gap was narrower than the measured one, mostly an edge of absorption, by 0.35 eV on average and by up to 0.6.", "The remaining notes are on the crystal's structure and ground state.", "Pm and Ho are calculated as trivalent, with their 4f electrons held in the core, so those moments and levels are left out. Their PAW files are pslibrary's, regenerated with an added f projector that was set by agreement with VASP.", "Without spin–orbit coupling, a narrow gap in r²SCAN+rVV10 of a compound of Sb, Te, Hg or Tl can be too wide as well as too narrow.", "With spin–orbit coupling a gap in r²SCAN+rVV10 is usually too narrow, so it needn't be nearer the real one than the gap without.", "The ground state's values with spin–orbit coupling are our DFT code's without it, plus the changes that VASP finds in r²SCAN, since our DFT code can't add it with our PAW files that hold 4f electrons in the core."], "caution": "Some of these results are doubtful; see the notes after them.", "values": {"refractive_index_at_long_wavelengths": 2.78, "electronic_permittivity": 7.75, "refractive_index_at_589_nm": 3.19, "refractive_index_at_589_nm_by_polarisation": {"across c": 3.28, "along c": 3.0}, "birefringence_at_long_wavelengths": 0.136, "birefringence_at_589_nm": 0.275, "abbe_number": null, "onset_of_direct_absorption_at_1_per_μm_eV": 2.74, "onset_above_band_gap_eV": 1.24, "onset_of_direct_absorption_at_10_per_μm_eV": 2.82, "direct_absorption_at_589_nm_per_μm": 0.13, "efficiency_of_an_ideal_solar_cell_0.5_μm_thick_by_direct_absorption_percent": 7.3}, "structure": {"cell": {"a": 8.657, "c": 21.054}, "sites": [["Li", "3a", 0, 0, 0], ["Li", "9e", 0.5, 0, 0], ["Pm", "3b", 0, 0, 0.5], ["Ho", "9d", 0.5, 0, 0.5], ["Te", "6c", 0, 0, 0.2508], ["Te", "18h", 0.1634, 0.8366, 0.0813]], "relaxed_in": "r²SCAN+rVV10", "starting_structure": "a calculated one from the Alexandria database"}, "ground_state": {"method": "r²SCAN+rVV10", "program": "our DFT code", "energy_above_hull_meV_per_atom": 0, "magnetic_order_without_4f_moments": "none"}, "notes_on_the_results": {"notes": ["Every transition is moved up by 0.32 eV, which makes the least direct gap 1.50 eV, as in HSE06. That is also its band gap. The calculated cell is nearly 4 copies of a smaller one, whose bands it folds together, so the least direct gap here may be an indirect gap of that smaller cell.", "The transition across r²SCAN+rVV10's least direct gap, at Γ in this cell's folded zone, is weak: its Kane energy 2|p|²/m is 0.02 eV, as a mean over polarisations (0.01 across c and 0.03 along c). That is summed over the 3 transitions within about 0.03 eV of the lowest. The first transition at that point whose mean Kane energy is 1 eV or more lies 1.32 eV higher.", "Direct absorption that is under 1 per μm, but can still matter in a thick piece, begins at the least direct gap of 1.50 eV.", "Up to 9 eV, the mean ε₂, smoothed by 0.1 eV, has peaks of 17 at 3.0 eV and 12 at 5.7 eV.", "Light of 589 nm lies above the direct gap, so the index there is the real part of a complex one, which we haven't tested and which can change fast with the wavelength. The mean index rises by 0.5587 from 656 to 486 nm, for an Abbe number of 3.9, which doesn't count, since the crystal absorbs at or near those wavelengths.", "Sunlight (AM1.5G) offers 29.0 mA/cm² above the band gap of 1.50 eV, of which a film 500 nm thick on a mirror, with no reflection at its front, absorbs 6.8. With only the radiative loss of a perfect absorber with that gap, a film's efficiency would be 7.3%.", "Spin–orbit coupling, which is left out, narrows the band gap by an estimated 0.29 eV, and may move the onsets by as much. The absorption at 589 nm could then be much stronger.", "The remaining notes are on the crystal's structure and ground state.", "The ground state's band edges weren't searched for again with spin–orbit coupling, so its gap with that may be too wide."]}, "run_times": {"this_property": ["Our DFT code, HSE06 single point with band energies (16 atoms, 50 k-points, bands at 1 k-point): 2.2 min on 16 vCPUs (Intel Xeon).", "Our DFT code, r²SCAN+rVV10 single point with independent-particle optics (16 atoms, 50 k-points, 193 bands, k·p interpolation between the k-points): 3.7 min on 4 vCPUs (Intel Xeon).", "Our DFT code, r²SCAN+rVV10 single point with independent-particle optics (16 atoms, 50 k-points, 1 k-point for the optics, 46 empty bands): 72 s on 4 vCPUs (Intel Xeon).", "Together these used 55 vCPU-minutes."]}}